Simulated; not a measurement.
{"formula": "SrSc2Mg9", "space_group": "R-3m", "property": "Bader charges", "method": {"name": "r²SCAN, with Bader's analysis of the density", "program": "our DFT code", "known_error": "In our tests on over 100 crystals, our DFT code's and VASP's mean charges of an element differed by 0.01 e in the median, and by about 0.3 e at most, in perchlorates, where our DFT code's match a calculation with all the electrons."}, "notes": ["A Bader charge is not an oxidation state: in a salt it's usually smaller, and in an alloy it also counts how the atoms share the space.", "Our own script averages the atoms' charges, and gives any maximum of the density on a bond between two like atoms of a non-metal or metalloid to those atoms.", "Electrons between the atoms, as in an electride, count as an atom's unless the density has a maximum there."], "caution": "Some of these results are doubtful; see the notes after them.", "values": {"mean_charges_e": {"Sr": 1.25, "Sc": 1.07, "Mg": null}, "mean_basin_volumes_Å3": {"Sr": 23.1, "Sc": 19.7, "Mg": 20.2}, "electrons_outside_the_atoms_per_formula_unit": null}, "structure": {"cell": {"a": 6.004, "c": 29.301}, "sites": [["Sr", "3a", 0, 0, 0], ["Sc", "6c", 0, 0, 0.1492], ["Mg", "3b", 0, 0, 0.5], ["Mg", "6c", 0, 0, 0.3344], ["Mg", "18h", 0.1634, 0.8366, 0.2458]], "relaxed_in": "r²SCAN", "starting_structure": "a calculated one from the Alexandria database"}, "ground_state": {"method": "r²SCAN", "program": "our DFT code", "energy_above_hull_meV_per_atom": 43, "magnetic_order": "ferromagnetic", "kind_of_order_is_decided_in_this_method": false}, "notes_on_the_results": {"notes": ["The density has maxima away from the nuclei, whose 6.02 electrons per formula unit belong to no atom.", "Some are so faint that a small change of the density could remove them. Mg has +0.29 e with them and about −0.38 without, so its charge is not settled.", "The basins leave out 20% of the cell, where the density is under 0.001 electrons per bohr³ or belongs to no atom.", "The remaining notes are on the crystal's structure and ground state.", "The magnetic order is undecided, since the lowest states are too close to rank with confidence. DFT often gives a metal weak moments that the real one lacks, so this one's may not be real."]}, "run_times": {"this_property": ["Our DFT code, r²SCAN single point with Bader charges (12 atoms, 338 k-points, spin-polarised): 50 s on 16 vCPUs (AMD EPYC)."]}}